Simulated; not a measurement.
{"formula": "YAuZn", "space_group": "P-62m", "property": "plasma frequency and Fermi velocity", "method": {"name": "r²SCAN", "program": "The DFT code and BoltzTraP2 26.3.1", "known_error": "In our tests on 28 metals, its plasma frequencies missed the measured ones by 13% in the median and were mostly too high, most of all in the magnets Fe and FeSn, at 1.7 and 2.6 times the measured."}, "notes": ["BoltzTraP2 interpolated the bands from 108 irreducible k-points. The sums over the Fermi surface are at 300 K, without spin–orbit coupling. The plasma frequency is Drude's, unscreened. All electrons are taken to have one mean free path λ, which isn't calculated. Correlations that make electrons heavier are left out."], "caution": "The crystal's structure or ground state is in some doubt; see the notes after the results.", "values": {"plasma_frequency_eV": 4.26, "rms_fermi_velocity_1e5_m_per_s": 4.96, "resistivity_times_mean_free_path_1e-16_ohm_m2": 15.6, "lowest_plasma_frequency_eV": 3.7, "highest_plasma_frequency_eV": 5.21, "resistivity_times_mean_free_path_along_best_axis_1e-16_ohm_m2": 9.17, "resistivity_times_mean_free_path_along_worst_axis_1e-16_ohm_m2": 24.0}, "structure": {"cell": {"a": 7.413, "c": 3.886}, "sites": [["Y", "3f", 0.4048, 0, 0], ["Au", "1a", 0, 0, 0], ["Au", "2d", "1/3", "2/3", 0.5], ["Zn", "3g", 0.747, 0, 0.5]], "relaxed_in": "r²SCAN", "starting_structure": "a calculated one from the Open Quantum Materials Database"}, "ground_state": {"method": "r²SCAN", "program": "dft", "energy_above_hull_meV_per_atom": 8, "magnetic_order": "none"}, "notes_on_the_results": {"notes": ["The plasma frequency is 3.70 eV in the ab plane and 5.21 along c, with a root mean square of 4.26. On their own k-mesh, these sums have 0.58 states per eV and atom at the Fermi level.", "The resistivity times λ is 24.0 × 10⁻¹⁶ Ω m² in the ab plane and 9.17 along c, with a harmonic mean of 15.6.", "The remaining notes are on the crystal's structure and ground state.", "The crystal lies 8 meV per atom above another structure of this formula, one built by analogy with a form of CeAuZn, in space group Pnma."]}, "run_times": {"this_property": ["r²SCAN single point with band energies, 2 runs (9 atoms, 270 k-points): 18 s (bands at 56 k-points) and 26 s (bands at 108 k-points) on 4 vCPUs (AMD EPYC).", "r²SCAN single point with band energies (9 atoms, 270 k-points, bands at 320 k-points): 26 s on 16 vCPUs (AMD EPYC).", "BoltzTraP2, band interpolation and Boltzmann transport, 2 runs (9 atoms, 6 bands): 14 s (56 irreducible k-points) and 16 s (108 irreducible k-points) on 4 vCPUs (AMD EPYC).", "Together these used 12 vCPU-minutes."]}}